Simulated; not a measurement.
{"formula": "Sc3Ga2", "space_group": "I4/mcm", "property": "orbital make-up of the electronic states", "method": {"name": "r²SCAN, with Löwdin's projections of the states", "program": "our DFT code", "known_error": "In our tests on 61 crystals, our DFT code and VASP agreed within 0.05 eV on a centre and 1 point on a share nine times in ten, but another choice of orbitals often changes a share by 10 to 60% of itself, and typically moves a centre by 0.1 eV, or by 0.3 for an early metal's d and 0.7 for a metal's p."}, "notes": ["Our DFT code projects the states on free atoms' orbitals, made orthogonal by Löwdin's method, and our own script averages over energy, so counts and shares are approximate.", "A shell's centre is the mean energy of the middle 80% of its filled states, over all its element's atoms, and its marks are the means around their 10% and 90% points. Its count includes its share of the bonds, so a formally empty shell has one too.", "Energies are from the Fermi level, and states are counted down to −17 eV. A shell may have gaps between its marks, so its centre is a mean and needn't be a level. Weight in a distant band can pull a mark far out, and the centre too.", "Densities of states are of both spins, and are converged to about 5%, except beside narrow peaks and in dips. Those at the Fermi level are averaged over about 0.1 eV, so beside a steep edge they take in its tail.", "The rest of the states lies in shells that aren't named, such as most elements' outer s, or in no orbital, as between the atoms. Most metals' empty p shells aren't projected on, so their neighbours' counts and shares take in part of that weight.", "The d shell of Sc is wide enough to take in part of the neighbours' states, so its weight in the filled states and at the Fermi level can be too high."], "caution": "The crystal's structure or ground state is in some doubt; see the notes after the results.", "structure": {"cell": {"a": 10.812, "c": 13.909}, "sites": [["Sc", "8g", 0, 0.5, 0.147], ["Sc", "8h", 0.1694, 0.6694, 0], ["Sc", "32m", 0.0664, 0.2037, 0.136], ["Ga", "4a", 0, 0, 0.25], ["Ga", "4c", 0, 0, 0], ["Ga", "8h", 0.3819, 0.8819, 0], ["Ga", "16l", 0.1769, 0.6769, 0.1997]], "relaxed_in": "r²SCAN", "starting_structure": "a measured one from the Crystallography Open Database"}, "values": {"filled_shells": {"Sc 3d": {"electrons_per_atom": 1.8, "centre_eV": -1.37, "lower_mark_eV": -4.7, "upper_mark_eV": -0.3}, "Ga 4s": {"electrons_per_atom": 1.2, "centre_eV": -6.33, "lower_mark_eV": -7.8, "upper_mark_eV": -3.9}, "Ga 4p": {"electrons_per_atom": 2.8, "centre_eV": -1.79, "lower_mark_eV": -4.3, "upper_mark_eV": -0.5}}, "states_at_the_fermi_level_per_eV_per_atom": 0.33, "mean_states_per_eV_per_atom_in_ranges_from_the_fermi_level": {"−1.5 to 0 eV": 0.84, "−0.3 to 0 eV": 0.52, "0 to 0.3 eV": 0.55, "0 to 1.5 eV": 0.86}, "shares_at_the_fermi_level_percent": {"Sc 3d": 79, "Ga 4p": 15, "Ga 4s": 1, "the rest": 6}, "states_at_the_fermi_level_per_eV_per_atom_of_its_element": {"Sc 3d": 0.43, "Ga 4s": 0.005, "Ga 4p": 0.12}}, "ground_state": {"method": "r²SCAN", "program": "our DFT code", "energy_above_hull_meV_per_atom": 0, "magnetic_order": "ferromagnetic", "kind_of_order_is_decided_in_this_method": false}, "notes_on_the_results": {"notes": ["Within 1.5 eV of the Fermi level the density of states, per eV and atom and averaged over about 0.1 eV, is highest (1.21) at −0.90 eV. It stays above half of that from −1.78 to −0.18 eV, which reaches beyond those 1.5 eV. Within 1.5 eV of the Fermi level it is lowest (0.33) at the Fermi level.", "The remaining notes are on the crystal's structure and ground state.", "The magnetic order is undecided, since a rougher run with opposed spins, which are slight within the atomic spheres, ended near or below parallel spins and wasn't followed up. DFT often gives a metal weak moments that the real one lacks, so this one's may not be real."]}, "run_times": {"this_property": ["Our DFT code, r²SCAN single point with density of states (40 atoms, 5×5×5 k-mesh, 9×9×9 k-mesh for the density of states, spin-polarised): 6.0 min on 16 vCPUs (AMD EPYC)."]}}